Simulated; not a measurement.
{"property": "core-level binding energies and their shifts (XPS)", "surface": "amorphous Al₂O₃ with 7.2 OH per nm²", "species": "BuOH (butanol), adsorbed whole. Its O is bonded to 1 Al of the surface.", "structure_from": "r²SCAN+rVV10 in our DFT code relaxed it, after a search with a learned potential. It's the lowest structure found in which the adsorbate stays whole, and its reactions, which may lead lower, weren't searched for. In that functional it lies at -1.32 eV from the clean slab and the free adsorbate.", "series": ["Core levels after adsorption of water and the alcohols, ROH, on amorphous Al₂O₃ with 7.2 OH per nm², changing the group R", "Core levels after adsorption of butyl compounds, BuX, on amorphous Al₂O₃ with 7.2 OH per nm², changing the head group X", "Core levels after adsorption of BuOH on hydroxylated amorphous oxides, changing the oxide"], "slab": "The slab was cut from a glass that the learned potential PET-MAD-S 1.6 quenched from the melt, and that r²SCAN+rVV10 relaxed to zero stress. Its lower part is held, and carries three split water molecules. That potential placed the water, and annealed the slab, and r²SCAN+rVV10 then chose among several forms. Here its cell has 36 Al, 62 O, 24 H and 4 C in all, on 1.11 nm², which makes 0.90 of the added species per nm². This is one patch of 1.1 nm² of one glass, whose sites differ from each other and from other patches'. The clean face is metastable, as a rearranged form of a slab of 111 atoms lies about 1.0 eV lower in r²SCAN+rVV10.", "definition": "A binding energy is the energy that takes one electron out of that atom's core shell, with the other electrons relaxed and the nuclei held, as in the main line of an X-ray photoelectron spectrum (XPS). It counts from the clean face's vacuum level, with the substrate's own lines held where they are on the clean face, as spectra are aligned in practice. A measured spectrum counts from the sample's Fermi level, and so lies several eV lower, so it's the distances between the lines here, the substrate's included, that compare with one. A shift is this line less the other, so that a positive one is a higher binding energy. Its initial-state part is the change in the depth of the shell's Kohn–Sham level without a hole, and its final-state part is the rest, which is negative where the hole is better screened. Satellites, multiplets and vibrations are left out.", "method": "Plane-wave PAW DFT in VASP 6.6.1, in r²SCAN, HSE06 and PBEsol, all on that one structure, with a cutoff of 450 eV, real-space projectors, Gaussian smearing of 0.05 eV, the Γ point, and the Coulomb kernel cut off across the vacuum. The PAW files are Al_GW, O, H and C. Each energy is the difference of two self-consistent total energies, with and without the hole (ΔSCF). The hole is spherical and has no spin, and the rest of the core is frozen. The runs have no spin. The electron leaves the slab. Our own classical correction turns the thin slab, with a hole in every cell, into a thick solid with one hole. It treats the hole as a charge in a layered dielectric (after Komsa and Pasquarello, Phys. Rev. Lett. 110, 095505, 2013), whose permittivity is the slab's own answer to a field in r²SCAN. With a hole the bands' fillings are held, with few or no empty bands, so VASP's warnings of too few bands and of their order are expected. The energy is minimised until a step gains under 3 meV, or for at most 16 steps (twice, if those still gain over 30), in PBEsol from the ground state's orbitals, and then in each other functional from the last one's. That aims at the state which grows out of the ground state, though where the hole pulls an empty level down, electrons can drift into it. Charges are Bader's, from critic2, and count the hole's own. They're only a rough guide to a shift, since a hole makes its atom's basin swell, and the border between two atoms of one element moves easily. So a species' gain of Bader electrons overstates what the hole draws from the slab, most of all where its atom is bonded to the surface. A bond here is a distance within about 0.4 Å of the sum of two covalent radii.", "scale": "The calculation gives only differences, so each functional is made to match one measured line of each element, which no shift depends on: O 1s at 539.9 eV in H2O gas (as given by Ozaki et al., 2016); C 1s at 290.84 eV in CH4 gas (as given by Wang and Chong, 2025); Al 2p3/2 at 72.7 eV from the Fermi level in aluminium (as given by Preobrajenski et al., 2021), with HSE06 made to match r²SCAN on AlCl3 gas instead. ", "known_errors": "Our lab check was on OH, water and small molecules on oxides, half of them on TiO₂. r²SCAN missed 14 measured shifts between two lines of one element in one sample by 0.30 eV on average, or 11% of their mean size (HSE06 by 0.31 eV and PBEsol by 0.29 eV), and by 1.1 at most, and had the right sign in 14 of the 14 of 0.2 eV or more. It missed 4 distances between lines of unlike elements by 0.34 eV on average, or 0.16% (HSE06 by 0.26 eV and PBEsol by 0.53 eV), and by 0.5 at most. That met our own marks. The scale of Al is set in a metallic crystal, and carries over to other materials less well. On such scales r²SCAN's binding energies of gases were off from measurements by -0.1 to +0.1 eV for Sn, -1.2 to -0.3 eV for Ti, -1.1 to -0.3 eV for Cr, +0.3 to +0.4 eV for Fe and +0.2 to +0.9 eV for Co (at most 0.3%), and no other element was tested. A distance between such a line and another element's has that error too, and shifts between like compounds should be surer. On the molecules by which we chose the PAW files, r²SCAN's shifts differed on average from those of all-electron PySCF, whose whole core relaxes, by 0.03 eV for O (2%; 8 molecules; 0.05 eV in the final-state part alone), 0.05 eV for C (1%; 10 molecules; 0.03 eV in the final-state part alone) and 0.15 eV for Al (6%; 6 molecules; 0.09 eV in the final-state part alone). In tests on a few insulators and semiconductors, a line moved by 0.03 eV on average and 0.16 at most with the holes twice as far apart, at the same coverage (21 holes, in PBEsol); by 0.03 eV on average and 0.10 at most with a thicker slab (9 holes, in PBEsol); by 0.01 eV on average and 0.08 at most with a finer k-mesh (15 holes, in PBEsol); by 0.03 eV on average and 0.13 at most with a cutoff of 600 eV and exact projectors (9 holes, in r²SCAN). Between our thin slabs of one compound, the distance of the substrate's own lines from each other varies by up to about 0.4 eV (0.7 in SrTiO₃). No shift of a surface species from a free molecule was checked against measurements, and such a one also has the error of the face's vacuum level. The lines are for this coverage, and include the field of the species in the other cells. In three PBEsol tests outside metals, a quarter of the coverage moved a line by 0.14 to 0.37 eV, or 14 to 27% of the species' change to the vacuum level. A line also depends on its structure: bonds 0.02 Å shorter moved one molecule's Hf 4f by 0.22 eV.", "substrate": {"about": "Its own lines are of a hole on one atom near the clean slab's middle, which is only 5 Å under its outermost atoms, moved by their initial-state shifts to the mean of that element's atoms there.", "binding_energy_eV": {"Al 2p3/2": {"r²SCAN": 79.2, "HSE06": 79.16, "PBEsol": 78.93}, "O 1s": {"r²SCAN": 536.03, "HSE06": 535.99, "PBEsol": 536.04}}, "standard_deviation_of_those_atoms'_levels_in_r²SCAN_eV": {"Al": 0.38, "O": 0.44}, "electronic_permittivity_in_the_slab's_middle_in_r²SCAN": 2.8, "change_of_the_vacuum_level_from_the_clean_face's_in_r²SCAN_eV": -0.57}, "lines": [{"line": "O 1s", "atom": "O1", "which_is": "O in BuOH, bonded to H and C, and to Al of the surface", "atoms_like_it_with_itself": 1, "bond_lengths_ang": {"H": [0.97], "C": [1.46], "surface Al": [1.99]}, "height_over_the_clean_face's_outermost_heavy_atom_ang": 0.0, "binding_energy_eV": {"r²SCAN": 539.5, "HSE06": 539.51, "PBEsol": 539.45}, "shifts": [{"from": "the substrate's own line", "eV": {"r²SCAN": 3.46, "HSE06": 3.51, "PBEsol": 3.41}, "initial-state_part_in_r²SCAN_eV": 2.59, "final-state_part_in_r²SCAN_eV": 0.87}, {"from": "free BuOH's O bonded to H and C", "eV": {"r²SCAN": 0.85, "HSE06": 0.87, "PBEsol": 0.74}, "initial-state_part_in_r²SCAN_eV": 2.09, "final-state_part_in_r²SCAN_eV": -1.24}], "in_r²SCAN": {"bader_charge_without_and_with_the_hole_e": [-1.25, null], "species'_gain_of_bader_electrons_with_the_hole": 0.12, "correction_for_the_hole's_images_already_included_eV": 2.99}}, {"line": "C 1s", "atom": "C2", "which_is": "C in BuOH, bonded to 2 H, O and C", "atoms_like_it_with_itself": 1, "bond_lengths_ang": {"H": [1.09, 1.09], "O": [1.46], "C": [1.51]}, "height_over_the_clean_face's_outermost_heavy_atom_ang": 0.9, "binding_energy_eV": {"r²SCAN": 292.4, "HSE06": 292.48, "PBEsol": 292.3}, "shifts": [{"from": "free BuOH's C bonded to 2 H, O and C", "eV": {"r²SCAN": 0.32, "HSE06": 0.36, "PBEsol": 0.2}, "initial-state_part_in_r²SCAN_eV": 1.26, "final-state_part_in_r²SCAN_eV": -0.94}], "in_r²SCAN": {"bader_charge_without_and_with_the_hole_e": [0.43, -0.61], "species'_gain_of_bader_electrons_with_the_hole": 0.11, "correction_for_the_hole's_images_already_included_eV": 3.08}}, {"line": "C 1s", "atom": "C3", "which_is": "C in BuOH, bonded to 2 H and 2 C", "atoms_like_it_with_itself": 2, "bond_lengths_ang": {"H": [1.09, 1.1], "C": [1.52, 1.53]}, "height_over_the_clean_face's_outermost_heavy_atom_ang": 0.9, "binding_energy_eV": {"r²SCAN": 290.37, "HSE06": 290.41, "PBEsol": 290.35}, "shifts": [{"from": "free BuOH's C bonded to 2 H and 2 C (the mean of 2 such atoms, at 290.44 eV in r²SCAN, which lie from 290.39 to 290.48)", "eV": {"r²SCAN": -0.07, "HSE06": -0.05, "PBEsol": -0.15}, "initial-state_part_in_r²SCAN_eV": 0.81, "final-state_part_in_r²SCAN_eV": -0.88}], "in_r²SCAN": {"bader_charge_without_and_with_the_hole_e": [0.08, -1.05], "species'_gain_of_bader_electrons_with_the_hole": 0.07, "range_of_the_like_atoms'_initial-state_shifts_from_this_one_eV": [0.0, 0.17], "correction_for_the_hole's_images_already_included_eV": 3.11}}, {"line": "C 1s", "atom": "C4", "which_is": "C in BuOH, bonded to 3 H and C", "atoms_like_it_with_itself": 1, "bond_lengths_ang": {"H": [1.09, 1.09, 1.09], "C": [1.52]}, "height_over_the_clean_face's_outermost_heavy_atom_ang": 0.8, "binding_energy_eV": {"r²SCAN": 290.1, "HSE06": 290.13, "PBEsol": 290.05}, "shifts": [{"from": "free BuOH's C bonded to 3 H and C", "eV": {"r²SCAN": -0.33, "HSE06": -0.3, "PBEsol": -0.41}, "initial-state_part_in_r²SCAN_eV": 0.56, "final-state_part_in_r²SCAN_eV": -0.89}], "in_r²SCAN": {"bader_charge_without_and_with_the_hole_e": [-0.01, -1.11], "species'_gain_of_bader_electrons_with_the_hole": 0.06, "correction_for_the_hole's_images_already_included_eV": 3.11}}, {"line": "Al 2p3/2", "atom": "Al5", "which_is": "surface Al bonded to 5 O, and to O of the species", "atoms_like_it_with_itself": 1, "bond_lengths_ang": {"O": [1.83, 1.87, 1.9, 1.95, 2.08], "species O": [1.99]}, "height_over_the_clean_face's_outermost_heavy_atom_ang": -2.0, "binding_energy_eV": {"r²SCAN": 79.97, "HSE06": 79.94, "PBEsol": 79.66}, "shifts": [{"from": "the substrate's own line", "eV": {"r²SCAN": 0.77, "HSE06": 0.78, "PBEsol": 0.73}, "initial-state_part_in_r²SCAN_eV": 0.63, "final-state_part_in_r²SCAN_eV": 0.14}], "in_r²SCAN": {"bader_charge_without_and_with_the_hole_e": [2.52, 2.97], "correction_for_the_hole's_images_already_included_eV": 2.75}}], "agreement_of_the_functionals": {"shifts_whose_sign_they_agree_on": 5, "shifts_whose_sign_they_disagree_on": 0, "other_shifts_within_0.1_eV_of_zero_in_one_or_more": 1, "their_mean_span": "0.11 eV, or 11% of the shifts' mean size"}, "clean_face's_top_atoms'_binding_energies_in_r²SCAN_eV": ["O bonded to H and 2 Al, 1.3 Å deep: 537.32", "O bonded to H and 2 Al, 2.4 Å deep: 537.54", "Al bonded to 5 O, 1.4 Å deep: 79.40", "Al bonded to 5 O, 3.2 Å deep: 79.84", "O bonded to H and Al, 0.0 Å deep: 536.31", "O bonded to H and Al, 0.5 Å deep: 537.19", "O bonded to H and 3 Al, 2.9 Å deep: 537.35", "Al bonded to 6 O, 2.8 Å deep: 79.67", "O bonded to 3 Al, 2.8 Å deep: 535.97", "O bonded to 3 Al, 2.8 Å deep: 536.76", "Al bonded to 4 O, 3.0 Å deep: 79.31", "O bonded to 2 Al, 2.5 Å deep: 535.84"], "structure": {"about": "In Å, with z along the outward normal. The atoms with lines are numbered, and the rest of the species and the slab's nearest atoms follow.", "cell_ang": [[10.363, 0.0, 0.0], [-0.074, 10.699, 0.0], [0.0, 0.0, 24.0]], "atoms": ["O1 0.00 0.00 0.00", "C2 -0.30 -1.12 0.88", "C3 -2.76 -0.51 0.88", "C4 -4.18 -1.05 0.83", "Al5 0.48 -0.01 -1.93", "C -1.71 -1.60 0.68", "H -4.36 -1.76 1.64", "H -4.91 -0.24 0.92", "H -4.35 -1.56 -0.12", "H -2.58 -0.01 1.85", "H -2.62 0.26 0.11", "H -1.88 -2.41 1.40", "H -1.83 -2.03 -0.32", "H -0.17 -0.75 1.90", "H 0.45 -1.91 0.70", "H 0.78 0.46 0.34", "O 1.54 -1.49 -1.87", "O -1.08 -0.94 -2.37", "O 1.82 1.20 -1.31", "O -0.63 1.51 -2.42", "O 1.48 0.31 -3.72", "H 1.55 2.08 -0.98", "H -3.86 2.19 -0.03", "H -0.28 -3.82 -0.44", "O -4.48 -1.90 -2.48", "H 3.65 -2.51 0.22", "Al -1.97 0.50 -2.94", "O 0.49 -4.08 -0.94", "O -3.61 0.92 -2.39", "Al 2.48 -1.27 -3.45", "O 2.95 -3.15 0.08", "Al 2.85 1.38 -2.84", "Al 2.06 -3.13 -1.40", "O -2.03 -3.72 -2.76", "H -5.91 -2.37 -2.62", "O -4.12 2.93 -0.57", "Al -4.86 -0.28 -2.96", "Al -1.08 -2.29 -3.51", "Al -0.05 2.84 -3.39", "O 0.57 -2.50 -4.07"]}, "run_times": ["the ground state of a slab in VASP, in PBEsol and then r²SCAN and then HSE06, with its answer to a field (126 atoms): 742 s on 16 vCPUs (Intel Xeon).", "a core hole of a slab in VASP, in PBEsol and then r²SCAN and then HSE06, 5 runs (126 atoms): 477 to 715 s each on 16 vCPUs (AMD EPYC)."]}